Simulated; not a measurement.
{"formula": "TiFe2Ir", "space_group": "P4/mmm", "property": "orbital make-up of the electronic states", "method": {"name": "r²SCAN, with Löwdin's projections of the states", "program": "our DFT code", "known_error": "In our tests on 61 crystals, our DFT code and VASP agreed within 0.05 eV on a centre and 1 point on a share nine times in ten, but another choice of orbitals often changes a share by 10 to 60% of itself, and typically moves a centre by 0.1 eV, or by 0.3 for an early metal's d and 0.7 for a metal's p."}, "notes": ["Our DFT code projects the states on free atoms' orbitals, made orthogonal by Löwdin's method, and our own script averages over energy, so counts and shares are approximate.", "A shell's centre is the mean energy of the middle 80% of its filled states, over all its element's atoms, and its marks are the means around their 10% and 90% points. Its count includes its share of the bonds, so a formally empty shell has one too.", "Energies are from the Fermi level, and states are counted down to −12 eV, or −17 for Ti 3d. A shell may have gaps between its marks, so its centre is a mean and needn't be a level. Weight in a distant band can pull a mark far out, and the centre too.", "Densities of states are of both spins, and are converged to about 5%, except beside narrow peaks and in dips. Those at the Fermi level are averaged over about 0.1 eV, so beside a steep edge they take in its tail.", "The rest of the states lies in shells that aren't named, such as most elements' outer s, or in no orbital, as between the atoms. Most metals' empty p shells aren't projected on, so their neighbours' counts and shares take in part of that weight.", "These states are calculated without spin–orbit coupling, which would split Ir 5d.", "The remaining notes are on the crystal's structure and ground state.", "r²SCAN puts the magnetic metals Cr, Fe and Co too low in energy beside many of their compounds, so one that has been made can seem unstable, most of all where that element is among its competing phases.", "r²SCAN can give a metal moments that are too large, or that the real one lacks, and can choose the wrong order."], "values": {"filled_shells": {"Ti 3d": {"electrons_per_atom": 2.9, "centre_eV": -2.76, "lower_mark_eV": -5.2, "upper_mark_eV": -0.6}, "Fe 3d": {"electrons_per_atom": 6.7, "centre_eV": -2.81, "lower_mark_eV": -4.8, "upper_mark_eV": -0.8}, "Ir 5d": {"electrons_per_atom": 8.1, "centre_eV": -3.52, "lower_mark_eV": -5.2, "upper_mark_eV": -1.4}}, "states_at_the_fermi_level_per_eV_per_atom": 0.41, "mean_states_per_eV_per_atom_in_ranges_from_the_fermi_level": {"−1.5 to 0 eV": 0.94, "−0.3 to 0 eV": 0.52, "0 to 0.3 eV": 0.47, "0 to 1.5 eV": 0.92}, "shares_at_the_fermi_level_percent": {"Fe 3d": 56, "Ti 3d": 19, "Ir 5d": 12, "the rest": 13}, "states_at_the_fermi_level_per_eV_per_atom_of_its_element": {"Ti 3d": 0.31, "Fe 3d": 0.46, "Ir 5d": 0.2}}, "structure": {"cell": {"a": 3.625, "c": 4.094}, "sites": [["Ti", "1a", 0, 0, 0], ["Fe", "2e", 0, 0.5, 0.5], ["Ir", "1c", 0.5, 0.5, 0]], "relaxed_in": "r²SCAN", "starting_structure": "a calculated one from the Alexandria database"}, "ground_state": {"method": "r²SCAN", "program": "our DFT code", "energy_above_hull_meV_per_atom": 106, "magnetic_order": "ferrimagnetic"}, "notes_on_the_results": {"notes": ["Within 1.5 eV of the Fermi level the density of states, per eV and atom and averaged over about 0.1 eV, is highest (1.36) at −1.10 eV. Within 1.5 eV of the Fermi level it is lowest (0.40) at +0.05 eV."]}, "run_times": {"this_property": ["Our DFT code, r²SCAN single point with density of states (4 atoms, 900 k-points, 5,184-point k-mesh for the density of states, spin-polarised): 72 s on 4 vCPUs (Intel Xeon)."]}}